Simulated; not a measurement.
{"property": "core-level binding energies and their shifts (XPS)", "surface": "amorphous SiO₂ with 2.1 OSiMe₃ and 2.1 OH per nm²", "species": "butanal (butanal), after a reaction on the surface. It has become C5H11O (with CH3 from the slab, bonded to the surface's Si). Within the slab 1 Si–C bond opened.", "structure_from": "r²SCAN+rVV10 in our DFT code relaxed it, after a search with a learned potential. That search was for the whole adsorbate and met this product on the way, so other products may lie lower, and the barrier to it wasn't calculated. In that functional it lies at -1.93 eV from the clean slab and the free adsorbate.", "series": ["Core levels of the products of the adsorption of aldehydes and ketones on amorphous SiO₂ with 2.1 OSiMe₃ and 2.1 OH per nm², changing the groups on the carbonyl", "Core levels of the products of the adsorption of butanal on amorphous SiO₂, changing how the surface is ended"], "slab": "The slab was cut from a glass that the learned potential PET-MAD-S 1.6 quenched from the melt, and that r²SCAN+rVV10 relaxed to zero stress. Its lower part is held, and the cut bonds there are capped with H or OH. That potential chose which silanols to condense, and annealed the top, and r²SCAN+rVV10 then chose among several forms. SiMe₃ took the place of H in half of the silanols. Here its cell has 61 O, 32 Si, 44 H and 13 C in all, on 1.45 nm², which makes 0.69 of the added species per nm². This is one patch of 1.5 nm² of one glass, whose sites differ from each other and from other patches'. It has strained small rings, and hollows about 5 Å deep. The clean face is metastable, as a rearranged form of a slab of 137 atoms lies about 0.1 eV lower in r²SCAN+rVV10.", "definition": "A binding energy is the energy that takes one electron out of that atom's core shell, with the other electrons relaxed and the nuclei held, as in the main line of an X-ray photoelectron spectrum (XPS). It counts from the clean face's vacuum level, with the substrate's own lines held where they are on the clean face, as spectra are aligned in practice. A measured spectrum counts from the sample's Fermi level, and so lies several eV lower, so it's the distances between the lines here, the substrate's included, that compare with one. A shift is this line less the other, so that a positive one is a higher binding energy. Its initial-state part is the change in the depth of the shell's Kohn–Sham level without a hole, and its final-state part is the rest, which is negative where the hole is better screened. Satellites, multiplets and vibrations are left out.", "method": "Plane-wave PAW DFT in VASP 6.6.1, in r²SCAN, HSE06 and PBEsol, all on that one structure, with a cutoff of 450 eV, real-space projectors, Gaussian smearing of 0.05 eV, the Γ point, and the Coulomb kernel cut off across the vacuum. The PAW files are O, Si_GW, H and C. Each energy is the difference of two self-consistent total energies, with and without the hole (ΔSCF). The hole is spherical and has no spin, and the rest of the core is frozen. The runs have no spin. The electron leaves the slab. Our own classical correction turns the thin slab, with a hole in every cell, into a thick solid with one hole. It treats the hole as a charge in a layered dielectric (after Komsa and Pasquarello, Phys. Rev. Lett. 110, 095505, 2013), whose permittivity is the slab's own answer to a field in r²SCAN. With a hole the bands' fillings are held, with few or no empty bands, so VASP's warnings of too few bands and of their order are expected. The energy is minimised until a step gains under 3 meV, or for at most 16 steps (twice, if those still gain over 30), in PBEsol from the ground state's orbitals, and then in each other functional from the last one's. That aims at the state which grows out of the ground state, though where the hole pulls an empty level down, electrons can drift into it. Charges are Bader's, from critic2, and count the hole's own. They're only a rough guide to a shift, since a hole makes its atom's basin swell, and the border between two atoms of one element moves easily. So a species' gain of Bader electrons overstates what the hole draws from the slab, most of all where its atom is bonded to the surface. A bond here is a distance within about 0.4 Å of the sum of two covalent radii.", "scale": "The calculation gives only differences, so each functional is made to match one measured line of each element, which no shift depends on: O 1s at 539.9 eV in H2O gas (as given by Ozaki et al., 2016); C 1s at 290.84 eV in CH4 gas (as given by Wang and Chong, 2025); Si 2p3/2 at 107.1 eV in SiH4 gas (our estimate from the 107.3 eV that Ozaki et al., 2016 give for Si 2p, which we take for the doublet's centre).", "known_errors": "Our lab check was on OH, water and small molecules on oxides, half of them on TiO₂. r²SCAN missed 14 measured shifts between two lines of one element in one sample by 0.30 eV on average, or 11% of their mean size (HSE06 by 0.31 eV and PBEsol by 0.29 eV), and by 1.1 at most, and had the right sign in 14 of the 14 of 0.2 eV or more. It missed 4 distances between lines of unlike elements by 0.34 eV on average, or 0.16% (HSE06 by 0.26 eV and PBEsol by 0.53 eV), and by 0.5 at most. That met our own marks. It had no case like this one, with such a species on this sort of substrate, so these values' errors may be larger. On the molecules by which we chose the PAW files, r²SCAN's shifts differed on average from those of all-electron PySCF, whose whole core relaxes, by 0.03 eV for O (2%; 8 molecules; 0.05 eV in the final-state part alone), 0.05 eV for C (1%; 10 molecules; 0.03 eV in the final-state part alone) and 0.18 eV for Si (7%; 6 molecules; 0.11 eV in the final-state part alone). In tests on a few insulators and semiconductors, a line moved by 0.03 eV on average and 0.16 at most with the holes twice as far apart, at the same coverage (21 holes, in PBEsol); by 0.03 eV on average and 0.10 at most with a thicker slab (9 holes, in PBEsol); by 0.01 eV on average and 0.08 at most with a finer k-mesh (15 holes, in PBEsol); by 0.03 eV on average and 0.13 at most with a cutoff of 600 eV and exact projectors (9 holes, in r²SCAN). Between our thin slabs of one compound, the distance of the substrate's own lines from each other varies by up to about 0.4 eV (0.7 in SrTiO₃). No shift of a surface species from a free molecule was checked against measurements, and such a one also has the error of the face's vacuum level. The lines are for this coverage, and include the field of the species in the other cells. In three PBEsol tests outside metals, a quarter of the coverage moved a line by 0.14 to 0.37 eV, or 14 to 27% of the species' change to the vacuum level. A line also depends on its structure: bonds 0.02 Å shorter moved one molecule's Hf 4f by 0.22 eV.", "substrate": {"about": "Its own lines are of a hole on one atom near the clean slab's middle, which is only 7 Å under its outermost atoms, moved by their initial-state shifts to the mean of that element's atoms there.", "binding_energy_eV": {"Si 2p3/2": {"r²SCAN": 108.38, "HSE06": 108.42, "PBEsol": 108.13}, "O 1s": {"r²SCAN": 537.58, "HSE06": 537.54, "PBEsol": 537.54}}, "standard_deviation_of_those_atoms'_levels_in_r²SCAN_eV": {"Si": 0.18, "O": 0.16}, "electronic_permittivity_in_the_slab's_middle_in_r²SCAN": 2.3, "change_of_the_vacuum_level_from_the_clean_face's_in_r²SCAN_eV": -0.03}, "lines": [{"line": "O 1s", "atom": "O1", "which_is": "O in C4H8O, bonded to C, and to Si of the surface", "atoms_like_it_with_itself": 1, "bond_lengths_ang": {"C": [1.44], "surface Si": [1.64]}, "height_over_the_clean_face's_outermost_heavy_atom_ang": -0.4, "binding_energy_eV": {"r²SCAN": 536.54, "HSE06": 536.51, "PBEsol": 536.61}, "shifts": [{"from": "the substrate's own line", "eV": {"r²SCAN": -1.04, "HSE06": -1.03, "PBEsol": -0.94}, "initial-state_part_in_r²SCAN_eV": -0.94, "final-state_part_in_r²SCAN_eV": -0.1}, {"from": "free butanal's O bonded to C", "eV": {"r²SCAN": -1.66, "HSE06": -1.69, "PBEsol": -1.68}, "initial-state_part_in_r²SCAN_eV": -0.47, "final-state_part_in_r²SCAN_eV": -1.19}], "in_r²SCAN": {"bader_charge_without_and_with_the_hole_e": [-1.4, -0.8], "species'_gain_of_bader_electrons_with_the_hole": 0.34, "correction_for_the_hole's_images_already_included_eV": 2.53}}, {"line": "C 1s", "atom": "C2", "which_is": "C in C4H8O, bonded to H, O and C, and to C of the surface", "atoms_like_it_with_itself": 1, "bond_lengths_ang": {"H": [1.1], "O": [1.44], "C": [1.52], "surface C": [1.52]}, "height_over_the_clean_face's_outermost_heavy_atom_ang": 0.6, "binding_energy_eV": {"r²SCAN": 291.2, "HSE06": 291.26, "PBEsol": 291.19}, "shifts": [{"from": "free butanal's C bonded to H, O and C", "eV": {"r²SCAN": -2.45, "HSE06": -2.53, "PBEsol": -2.4}, "initial-state_part_in_r²SCAN_eV": -1.08, "final-state_part_in_r²SCAN_eV": -1.37}], "in_r²SCAN": {"bader_charge_without_and_with_the_hole_e": [0.54, -0.56], "species'_gain_of_bader_electrons_with_the_hole": 0.65, "correction_for_the_hole's_images_already_included_eV": 2.61}}, {"line": "C 1s", "atom": "C3", "which_is": "C in C4H8O, bonded to 2 H and 2 C", "atoms_like_it_with_itself": 2, "bond_lengths_ang": {"H": [1.1, 1.1], "C": [1.52, 1.52]}, "height_over_the_clean_face's_outermost_heavy_atom_ang": 0.0, "binding_energy_eV": {"r²SCAN": 289.31, "HSE06": 289.34, "PBEsol": 289.31}, "shifts": [{"from": "free butanal's C bonded to 2 H and 2 C (the one at 291.14 eV in r²SCAN, 1.50 and 1.52 Å from its heavy neighbours)", "eV": {"HSE06": -1.84, "PBEsol": -1.87}, "initial-state_part_in_r²SCAN_eV": -0.87, "final-state_part_in_r²SCAN_eV": -0.96}], "in_r²SCAN": {"bader_charge_without_and_with_the_hole_e": [0.0, -1.07], "species'_gain_of_bader_electrons_with_the_hole": 0.23, "range_of_the_like_atoms'_initial-state_shifts_from_this_one_eV": [0.0, 0.19], "correction_for_the_hole's_images_already_included_eV": 2.57}}, {"line": "C 1s", "atom": "C4", "which_is": "C in C4H8O, bonded to 3 H and C", "atoms_like_it_with_itself": 1, "bond_lengths_ang": {"H": [1.09, 1.09, 1.09], "C": [1.52]}, "height_over_the_clean_face's_outermost_heavy_atom_ang": 0.3, "binding_energy_eV": {"r²SCAN": 289.5, "HSE06": 289.51, "PBEsol": 289.47}, "shifts": [{"from": "free butanal's C bonded to 3 H and C", "eV": {"r²SCAN": -1.29, "HSE06": -1.28, "PBEsol": -1.34}, "initial-state_part_in_r²SCAN_eV": -0.49, "final-state_part_in_r²SCAN_eV": -0.8}], "in_r²SCAN": {"bader_charge_without_and_with_the_hole_e": [0.0, -1.11], "species'_gain_of_bader_electrons_with_the_hole": 0.1, "correction_for_the_hole's_images_already_included_eV": 2.6}}, {"line": "Si 2p3/2", "atom": "Si5", "which_is": "surface Si bonded to O and 2 C, and to O of the species", "atoms_like_it_with_itself": 1, "bond_lengths_ang": {"O": [1.65], "C": [1.85, 1.86], "species O": [1.64]}, "height_over_the_clean_face's_outermost_heavy_atom_ang": -1.7, "binding_energy_eV": {"r²SCAN": 106.19, "HSE06": 106.21, "PBEsol": 106.07}, "shifts": [{"from": "the substrate's own line", "eV": {"r²SCAN": -2.19, "HSE06": -2.21, "PBEsol": -2.06}, "initial-state_part_in_r²SCAN_eV": -1.93, "final-state_part_in_r²SCAN_eV": -0.26}], "in_r²SCAN": {"bader_charge_without_and_with_the_hole_e": [3.0, 2.58], "correction_for_the_hole's_images_already_included_eV": 2.45}}, {"line": "C 1s", "atom": "C6", "which_is": "surface C bonded to 3 H, and to C of the species", "atoms_like_it_with_itself": 1, "bond_lengths_ang": {"H": [1.09, 1.09, 1.09], "species C": [1.52]}, "height_over_the_clean_face's_outermost_heavy_atom_ang": 1.7, "binding_energy_eV": {"r²SCAN": 289.63, "HSE06": 289.64, "PBEsol": 289.6}, "in_r²SCAN": {"bader_charge_without_and_with_the_hole_e": [0.06, -1.09], "correction_for_the_hole's_images_already_included_eV": 2.7}}], "agreement_of_the_functionals": {"shifts_whose_sign_they_agree_on": 6, "shifts_whose_sign_they_disagree_on": 0, "their_mean_span": "0.08 eV, or 5% of the shifts' mean size"}, "clean_face's_top_atoms'_binding_energies_in_r²SCAN_eV": ["C bonded to 3 H and Si, 0.3 Å deep: 289.12", "Si bonded to O and 3 C, 1.4 Å deep: 105.89", "O bonded to H and Si, 3.2 Å deep: 537.10", "O bonded to H and Si, 3.8 Å deep: 538.13", "O bonded to 2 Si, 4.9 Å deep: 537.47", "Si bonded to 4 O, 3.9 Å deep: 107.62", "Si bonded to 4 O, 4.1 Å deep: 108.18"], "structure": {"about": "In Å, with z along the outward normal. The atoms with lines are numbered, and the rest of the species and the slab's nearest atoms follow.", "cell_ang": [[12.048, 0.0, 0.0], [-0.184, 12.041, 0.0], [0.0, 0.0, 26.0]], "atoms": ["O1 0.00 0.00 0.00", "C2 -0.61 0.79 1.03", "C3 -1.72 1.65 0.43", "C4 -3.59 3.31 0.74", "Si5 0.84 0.61 -1.27", "C6 -1.10 -0.16 2.10", "C -2.57 2.42 1.44", "H -4.20 3.86 1.45", "H -4.26 2.72 0.11", "H -3.10 4.03 0.09", "H -1.92 3.02 2.08", "H -3.09 1.72 2.10", "H -1.27 2.38 -0.26", "H -2.35 1.01 -0.19", "H 0.16 1.45 1.47", "H -1.94 -0.75 1.74", "H -0.29 -0.84 2.38", "H -1.41 0.38 2.99", "O -0.21 1.19 -2.40", "C 1.77 -0.78 -2.05", "C 1.93 2.00 -0.68", "H -4.29 0.22 0.52", "H 1.09 -1.56 -2.37", "H 2.31 -0.41 -2.94", "H 2.50 -1.22 -1.37", "H 2.54 1.67 0.17", "H 1.35 2.87 -0.36", "H 2.61 2.34 -1.47", "H 0.89 -2.37 0.25", "O -3.30 0.81 -2.62", "H -1.22 5.86 0.16", "H -1.97 5.97 -1.43", "O -4.65 3.09 -2.76", "H -3.95 0.10 -2.46", "H -6.15 1.28 -1.70", "H -2.21 -2.06 -0.19", "Si -0.54 2.44 -3.33", "C -1.09 6.26 -0.85", "C -5.00 -0.60 0.68"]}, "run_times": ["the ground state of a slab in VASP, in PBEsol and then r²SCAN and then HSE06, with its answer to a field (150 atoms): 1,125 s on 16 vCPUs (Intel Xeon).", "a core hole of a slab in VASP, in PBEsol and then r²SCAN and then HSE06, 6 runs (150 atoms): 796 to 1,345 s each on 16 vCPUs (AMD EPYC, Intel Xeon)."]}